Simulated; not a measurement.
{"formula": "TlYCl4", "space_group": "C2/c", "property": "relaxed structure and formation energy", "method": {"name": "r²SCAN+rVV10", "program": "our DFT code"}, "notes": ["A learned potential took the relaxation's first steps, and DFT finished it. No distortion of lower symmetry was looked for, except any that an order of spins or orbitals brings, so the crystal may be unstable against one.", "The values with spin–orbit coupling rest on a further run, with no atom moved. All the others leave it out. In our tests on six compounds, our DFT code and VASP differed by 0.01 eV per atom on average in the coupling's effect on the formation energy.", "The hull is built from a list of measured and predicted phases of these elements, in the same method. Most of those were relaxed by a learned potential and then loosely by DFT, which in a few left the potential's cell as it was.", "In our tests the cohesive energies of 22 transition metals missed by 0.4 eV per atom on average, and a compound carries its elements' errors in proportion.", "Without spin–orbit coupling, which lowers free atoms of Tl, Pb, Bi and Po, the cohesive energy is too high.", "A label such as Cl1 counts that element's sites, in the structure's order.", "Our list of phases has no other structure of this formula, so none was compared.", "The gap of a halide in r²SCAN+rVV10 is typically 25 to 35% too narrow, by our tests."], "values": {"formation_energy_eV_per_atom": -2.196, "energy_above_hull_meV_per_atom": 50, "cohesive_energy_eV_per_atom": 4.19, "band_gap_eV": 4.26, "gap_is_direct": false, "least_direct_gap_eV": 4.39, "density_g_per_cm3": 3.97, "volume_Å3_per_atom": 30.34, "magnetic_order": "none", "formation_energy_with_spin_orbit_eV_per_atom": -2.165, "band_gap_with_spin_orbit_eV": 4.18, "least_direct_gap_with_spin_orbit_eV": 4.25, "dimensions_of_bonding": 3, "is_polar": false, "nearest_neighbours_Å": {"Y–Cl": 2.56, "Tl–Cl": 3.11}, "neighbours": {"Tl": "8 Cl at 3.11 to 3.66 Å", "Y": "6 Cl (2 at 2.56, 2 at 2.66 and 2 at 2.75 Å) [YCl₆ octahedron, angles 79 to 107°]", "Cl1": "1 Y at 2.56 Å and 2 Tl at 3.11 and 3.14 Å", "Cl2": "2 Y at 2.66 and 2.75 Å (101° apart) and 2 Tl at 3.33 and 3.66 Å"}, "lowest_mixture_of_other_formulas": [{"formula": "TlY2Cl7", "space_group": "P2_1/c", "share_of_atoms": 0.556, "formation_energy_eV_per_atom": -2.433, "structure_is_by_analogy": true}, {"formula": "Tl2YCl5", "space_group": "Pnma", "share_of_atoms": 0.444, "formation_energy_eV_per_atom": -2.012, "structure_is_from": "Alexandria"}], "energy_above_that_mixture_meV_per_atom": 50}, "structure": {"cell": {"a": 9.326, "b": 14.205, "c": 6.659, "beta": 124.36}, "sites": [["Tl", "4e", 0, 0.1393, 0.25], ["Y", "4e", 0, 0.5877, 0.25], ["Cl", "8f", 0.1604, 0.2856, 0.6767], ["Cl", "8f", 0.2063, 0.4593, 0.2178]], "relaxed_in": "r²SCAN+rVV10", "before_relaxation": {"source": "a calculated one from the Alexandria database", "space_group": "C2/c", "cell": {"a": 9.719, "b": 14.969, "c": 6.732, "beta": 123.98}, "sites": [["Tl", "4e", 0, 0.1576, 0.25], ["Y", "4e", 0, 0.582, 0.25], ["Cl", "8f", 0.1569, 0.296, 0.6808], ["Cl", "8f", 0.1969, 0.4579, 0.2162]]}}, "notes_on_the_results": {"notes": ["Through its 8 Cl, Tl shares edges with 4 Tl and 4 Y, and corners with 4 Y. Through its 6 Cl, Y shares edges with 4 Tl and 2 Y, and corners with 4 Tl.", "The formation energy is relative to hcp Tl, hcp Y (ferromagnetic in r²SCAN+rVV10, unlike the real metal; the moments lower that metal by about 40 meV per Y atom) and Cl₂ molecules.", "No moments survive from a start with parallel spins.", "The band gap is indirect, from a point near k = (0.53, 0.12, −0.48) to a point near k = (0.71, 0, −0.29). The least direct gap lies at a point near k = (0.55, 0.04, −0.32). Here k is in the reciprocal axes of the conventional cell."], "on_the_method": {"known_error": "On compounds with a large volume per atom in our tests, it missed measured formation enthalpies by 0.06 eV per atom and volumes by 1.7% on average. Its competing phases and elements may have used any of our builds. Put on one zero, their energies agreed within 0.13 meV per atom in nine of ten, but about one magnetic run in fifty ended in another state."}}, "run_times": {"relaxation_and_ground_state": ["The learned potential PET-MAD, first guess at the structure, which DFT may not use (12 atoms): 17 s on 4 vCPUs (AMD EPYC).", "Our DFT code, r²SCAN+rVV10 single point, 2 runs (12 atoms): 15 s (3×3×3 k-mesh) and 23 s (36 k-points, spin-polarised) on 4 vCPUs (Intel Xeon).", "Our DFT code, r²SCAN+rVV10 relaxation, 2 runs (12 atoms): 11 s (120 k-points, 2 steps) and 16 s (36 k-points, 9 steps) on 16 vCPUs (Intel Xeon).", "Our DFT code, r²SCAN+rVV10 single point with band energies, 3 runs (12 atoms, 36 k-points): from 7 s (bands at 51 k-points) to 13 s (bands at 68 k-points) on 16 vCPUs (Intel Xeon), summing to 28 s.", "Our DFT code, r²SCAN+rVV10+SOC single point with band energies (12 atoms, 3×3×3 k-mesh, bands at 14 k-points): 14 s on 16 vCPUs (Intel Xeon).", "Together these used 22 vCPU-minutes."]}}